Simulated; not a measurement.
{"formula": "SrWO4", "space_group": "P4/nbm", "property": "point defect", "of": {"defect": "Nb on W's site"}, "method": {"name": "r²SCAN supercell at one k-point, searched from several starting structures in PBEsol, relaxed in VASP, given its energies by single points in our DFT code, corrected for its size, and set against HSE06's band edges", "program": "VASP 6.6.1 for the supercells' structures, with our DFT code for their energies, our DFT code for the band edges and the permittivity, and pydefect 0.10.1 for the correction", "known_error": "Twenty-four acceptors' levels were 0.26 eV from measured ones on average, and mostly too deep; formation energies were 0.5 eV off for Schottky and Frenkel pairs, nearly all in halides, and a like calculation of neutral oxygen vacancies was 0.8 eV off. All those tests but the oxygen vacancies' had VASP's energies for the supercells, and not our DFT code's. The cells weren't relaxed again in our DFT code, which would usually change the energies only slightly. A capture's relaxation and emission peak are more sensitive to that."}, "notes": ["Charges from +1 to −1 were calculated, in a supercell of 48 atoms whose images lie 9.7 Å apart. There, at one mean-value k-point, away from Γ, VASP relaxed twelve defect structures with PBEsol, and then, with r²SCAN, the best at each charge that the defect held. A relaxation stops, often at its first step in the second functional, once it is predicted to gain under 4 meV more in the first or 8 meV in the second, and that gain is counted. One that runs out of steps may have up to 50 meV left. The size correction (after Kumagai and Oba) uses a static permittivity of 8.8 to 9.4 by axis.", "Where Nb has a partly filled d or f shell, its levels are less sure, since r²SCAN misplaces such a shell.", "This Nb has no valence electron left to give once the defect's charge is −1, so at +1 the further holes are on the host's atoms. Only the nearest neighbours are listed, so longer bonds may be left out. In such a compound of W, HSE06's gap may be too wide as well as too narrow, and the levels' depths err with it. The edges' error also passes into the formation energies of charged states, and of those with a shallow or localised carrier.", "The remaining notes are on the crystal's structure and ground state.", "In a wide-gap oxide of Ti, V, Nb, Ta, Mo or W, the gap in r²SCAN is typically 0 to 15% below the measured edge of absorption, by our tests."], "values": {"host_band_gap_eV": 5.34, "stable_charges": [1, -1], "transition_levels": [{"charges": "+1/-1", "above_valence_band_eV": 1.68, "below_conduction_band_eV": 3.66}], "formation_energy_with_fermi_level_at_valence_band_top_eV": {"+1": null, "0": 1.89, "-1": 3.37}, "formation_energy_with_fermi_level_in_mid_gap_eV": 0.71, "growth_for_these_energies": {"favours_the_defect": "most", "chemical_potentials_from_elements_at_0_K_eV": {"Nb": -7.82, "W": -6.73}, "in_equilibrium_with": ["O₂ gas at 1000 K and 1 bar", "solid Sr₂Nb₂O₇ from the Materials Project"]}, "capture_of_a_carrier": {"charge_before": 0, "captures": "electron", "zero_phonon_line_eV": 3.85, "relaxation_energy_eV": null, "mean_phonon_energy_meV": null, "huang_rhys_factor": null, "classical_barrier_to_nonradiative_capture_eV": null, "emission_peak_if_radiative_eV": null, "emission_width_at_300_K_eV": null}}, "structure": {"origin_choice": 2, "cell": {"a": 5.864, "c": 5.079}, "sites": [["Sr", "2a", 0.25, 0.25, 0], ["W", "2d", 0.75, 0.25, 0.5], ["O", "8m", 0.0825, 0.9175, 0.2777]], "relaxed_in": "r²SCAN", "starting_structure": "a guess, made by putting other elements into another crystal's structure, and relaxing or resizing it with learned potentials"}, "ground_state": {"method": "r²SCAN", "program": "our DFT code", "energy_above_hull_meV_per_atom": 46, "magnetic_order": "none"}, "notes_on_the_results": {"notes": ["Aligned by the mean electrostatic potential, HSE06's valence-band top lies 0.72 eV below r²SCAN's, and its conduction-band bottom 0.39 eV above r²SCAN's, whose gap is 4.22 eV with the supercell's settings. These values leave out spin–orbit coupling, which narrows the ground state's gap by 0.03 eV. Unless it is said below, a deep level stays put while those edges move, so its depth changes by that edge's shift.", "The formation energies and levels are from single points in our DFT code with r²SCAN, at the same k-point, on the structures that VASP relaxed: the perfect cell's and the defect's at charges of +1, 0 and −1. The elements' energies are our DFT code's too, as the chemical potentials are. The structures, the spins, the orbitals that decide which states count and the relaxation that follows a capture are VASP's. So are r²SCAN's own gap and band edges above, and the energy by which the perfect crystal traps a carrier, which therefore compares only roughly with the energies here.", "The level (+1/−1) takes more than one electron at once (negative U), and there the charge 0 lies 0.20 eV higher.", "At a charge of −1, it has 4 O at 1.87 to 1.93 Å, where W had 4 O at 1.79 Å. At a charge of +1, it has 4 O at 1.82 to 2.05 Å, where W had 4 O at 1.79 Å, and lies 0.4 Å off the site, and 4 O atoms have moved 0.7 to 0.8 Å off their sites, and two O have formed a bond of 1.48 Å.", "At a charge of 0 the defect can capture an electron from the conduction-band bottom, which frees 3.85 eV. The energy that the atoms then give to phonons is too sensitive to the small forces that were left on the initial structure, so it isn't given, and nor is what follows from it. Any error in HSE06's gap passes into these energies. This capture is at the level (0/−1), 1.48 eV above the valence-band top and 3.85 eV below the conduction-band bottom. That isn't among the levels above, since the state at a charge of 0 misses being stable by 0.20 eV where it comes nearest. In that state, with one unpaired electron and 78% of the atoms' spin on two O, it has 4 O at 1.86 to 2.00 Å, where W had 4 O at 1.79 Å. Transitions within Nb's own d or f shells weren't calculated. The electron is taken from its band's edge, though by this method it first traps itself in this crystal, by 0.61 eV, which would lower the zero-phonon line by as much.", "O₂ is taken as no richer than at 1000 K and 1 bar, and all else is at 0 K. With the Fermi level less than 1.96 eV below the conduction-band bottom its energy is below zero, so it would form until it had pushed the Fermi level back.", "With two or more holes, this defect may have a lower structure than the search found, since two O atoms can then bond, and not every pair was tried. So the values that this is likeliest to change aren't given, and the others are for the structures that were found.", "The remaining notes are on the crystal's structure and ground state.", "The crystal's relaxation began in space group P2/c with 12 atoms in the primitive cell, and ended within 0.03 Å of the higher symmetry of space group P4/nbm.", "The crystal lies 46 meV per atom above another structure of this formula, one from the Materials Project in space group I4_1/a."]}, "run_times": {"this_property": ["Our DFT code, r²SCAN single point (12 atoms, 48 k-points): 6 s on 4 vCPUs (AMD EPYC).", "Our DFT code, HSE06 single point with band energies (12 atoms, 36 k-points, bands at 1 k-point): 20 s on 16 vCPUs (AMD EPYC).", "Our DFT code, r²SCAN single point with band energies (12 atoms, 108 k-points, bands at 4 k-points): 7 s on 4 vCPUs (AMD EPYC).", "Our DFT code, r²SCAN DFPT Γ-point phonons, permittivity and Born charges with their ground state (12 atoms, 48 k-points, further k-points of its own for the field's response): 15 s on 16 vCPUs (AMD EPYC).", "pydefect, finite-size charge corrections, 12 runs: 2 to 3 s each on 4 vCPUs (AMD EPYC), summing to 31 s.", "Our DFT code, r²SCAN single point, 4 runs (48 atoms, 1 k-point): from 10 s (charged cell) to 44 s (spin-polarised) on 4 vCPUs (Intel Xeon), summing to 84 s.", "Its runs, timed or not, include those on the perfect crystal, and any on an element, but not those behind its hull of competing phases."]}}